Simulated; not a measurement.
{"material": "amorphous Ta₅₃Si₂₅Hf₂₂ oxide", "family": "optical oxide films and glasses", "design": {"base": "Ta", "second": "Si", "second_percent": 25, "third": "Hf", "third_percent": 22, "fourth": null, "fourth_percent": 0}, "nominal_atomic_percent": {"Hf": 6.74, "O": 69.37, "Si": 7.66, "Ta": 16.23}, "method": "One cell of this glass, which learned potentials quenched from the melt and DFT then relaxed. One cell's values scatter about the glass's. Springs kept the hot anions from pairing. So fast a quench leaves more disorder than a real glass has, and the composition may really crystallise or unmix. VASP then calculated the cells in r²SCAN+rVV10 at one k-point, without spin. A cell counts as relaxed if no force is over 0.15 eV/Å. A learned potential proposes how the ions follow a strain or a field, and directions in which it slides are pinned. That can leave one cell's modulus a fifth too high. The moduli are Voigt's averages, an upper bound. Neighbours are counted within 1.32 times the cation's usual distance to its three nearest anions, and their means are over the cations. The mean bond length averages each kind of bond's median. The formation energy is from the elements' crystals and molecules, whose runs had their own cutoff and k-meshes, with no correction. The electrons' responses are plain r²SCAN's. The spectrum is of independent electrons on a finer mesh, with the empty bands raised by HSE06's shift. Tauc's line is fitted where α is 30,000 to 200,000 per cm, and no gap is given where it ends well below the cells' lowest transitions. The index is at 633 nm, from ε∞ in a finite field, with that spectrum's dispersion.", "check_against_measurements": {"summary": "Against measurements on dense films and bulk glasses of oxides and oxynitrides, this method's mean error, and its root-mean-square error in a change, were: density 1% low and 5% (45 cases); Young's modulus 18% low and 21% (29 cases); index 1% high and 3% (34 cases); dielectric constant κ 3% low and 37% (76 cases); Tauc gap 13% low and 23% (31 cases, and 1 with no value). Over amorphous materials of all sorts, they were 1% high and 2% for 50 bond lengths, and 1% high and 13% for 53 coordination numbers. No formation energy or thermal conductivity was compared.", "properties": {"density": {"bar": "met", "least_change_taken_as_resolved": "12%"}, "Young's modulus": {"bar": "missed, with an error in a change of 21% (23% among films), against a bar of 11% and 64% for predicting no change", "least_change_taken_as_resolved": "26%"}, "refractive index": {"bar": "missed, with an error in a change of 4.1% among films, against a bar of 3.5% and 19% for predicting no change", "least_change_taken_as_resolved": "7%"}, "dielectric constant κ": {"bar": "missed, with an error in a change of 37% (45% among films), against a bar of 15% and 90% for predicting no change", "least_change_taken_as_resolved": "57%"}, "Tauc gap": {"bar": "missed, with an error in a change of 23%, against a bar of 9% and 39% for predicting no change", "least_change_taken_as_resolved": "26%"}, "mean bond length": {"bar": "missed, with an error in a change of 2.7% among films, against a bar of 2% and 22% for predicting no change", "least_change_taken_as_resolved": "4%"}, "mean coordination number": {"bar": "missed, with an error in a change of 13% (15% among films), against a bar of 10% and 69% for predicting no change", "least_change_taken_as_resolved": "17%"}}}, "atoms_in_the_cell": {"Hf": 6, "O": 68, "Si": 8, "Ta": 16}, "density_g_per_cm3": 6.236, "youngs_modulus_gpa": 85.937, "mean_coordination": 5.133, "mean_bond_length_angstrom": 1.9, "formation_energy_ev_per_atom": -3.113, "static_dielectric_constant": 12.456, "refractive_index": 1.911, "tauc_gap_ev": 5.121, "bulk_modulus_gpa": 68.871, "shear_modulus_gpa": 33.256, "electronic_dielectric_constant": 3.536, "hse06_gap_between_levels_at_gamma_ev": 4.977, "failures": [], "structure_from_the_learned_potential": {"cubic_cell_side_angstrom": 11.238, "positions_angstrom": {"Hf": [[8.921, 4.406, 5.541], [1.18, 0.577, 10.167], [9.749, 10.378, 7.937], [3.267, 1.118, 2.05], [1.1, 3.179, 0.963], [9.688, 1.86, 10.783]], "O": [[4.848, 8.58, 2.517], [4.253, 1.177, 6.566], [8.194, 3.858, 3.463], [9.122, 9.562, 5.863], [2.272, 1.487, 0.336], [2.21, 10.137, 10.316], [7.624, 5.822, 5.994], [10.865, 0.441, 0.597], [6.771, 4.862, 1.265], [6.463, 0.629, 3.573], [7.042, 10.51, 1.395], [4.274, 10.182, 4.629], [9.575, 5.758, 1.766], [6.707, 4.211, 8.711], [0.221, 7.529, 6.439], [9.857, 8.616, 8.757], [5.06, 3.661, 10.797], [8.004, 0.016, 8.269], [5.068, 6.057, 9.745], [0.125, 7.217, 0.472], [6.635, 9.671, 9.733], [1.883, 8.904, 4.912], [7.427, 0.846, 10.747], [3.267, 3.262, 1.739], [4.298, 8.705, 9.268], [8.091, 7.653, 2.4], [1.115, 1.58, 2.579], [2.061, 7.474, 2.538], [5.331, 3.997, 3.176], [7.091, 7.161, 8.452], [0.17, 10.586, 4.052], [2.475, 6.277, 7.281], [1.856, 8.577, 8.29], [1.958, 5.686, 4.813], [8.522, 3.608, 10.931], [9.116, 8.217, 0.037], [4.004, 4.126, 5.421], [1.782, 4.792, 11.115], [6.118, 2.495, 5.127], [3.887, 5.926, 1.283], [5.092, 1.029, 1.148], [10.207, 9.698, 2.043], [10.589, 0.24, 9.345], [2.765, 10.419, 2.478], [6.277, 7.865, 0.384], [0.283, 2.558, 10.402], [7.54, 2.051, 1.747], [9.122, 2.401, 8.905], [8.664, 2.414, 5.496], [9.501, 4.552, 7.417], [2.553, 7.576, 10.712], [9.344, 0.996, 3.317], [0.161, 10.343, 6.766], [5.228, 6.238, 6.874], [2.439, 1.282, 8.719], [4.005, 1.768, 3.947], [7.177, 9.372, 3.901], [0.416, 6.558, 8.934], [9.16, 5.796, 9.853], [4.005, 7.324, 4.658], [4.248, 3.657, 8.399], [6.769, 8.283, 6.199], [1.001, 5.053, 2.183], [10.232, 3.019, 1.352], [5.489, 0.773, 9.067], [10.801, 7.667, 3.677], [6.723, 10.824, 5.988], [10.55, 4.912, 4.584]], "Si": [[6.903, 11.213, 9.411], [5.251, 4.499, 9.418], [4.795, 3.156, 4.423], [6.736, 6.832, 6.873], [2.721, 8.787, 9.638], [7.53, 9.481, 5.463], [1.209, 7.209, 7.684], [6.687, 0.837, 1.044]], "Ta": [[3.65, 5.972, 5.834], [5.907, 7.87, 9.808], [3.158, 8.831, 3.469], [6.634, 8.839, 2.121], [10.224, 7.271, 10.01], [10.885, 0.316, 2.537], [0.071, 9.189, 5.335], [7.799, 1.989, 3.877], [8.563, 4.145, 8.981], [2.015, 6.381, 0.792], [0.545, 5.986, 3.748], [8.558, 4.267, 1.552], [9.837, 7.914, 1.776], [4.832, 4.359, 1.352], [5.274, 0.375, 5.067], [4.124, 1.774, 8.278]]}}, "structure_relaxed_by_dft": {"cubic_cell_side_angstrom": 11.202, "positions_angstrom": {"Hf": [[8.93, 4.391, 5.531], [1.167, 0.583, 10.13], [9.706, 10.373, 7.9], [3.242, 1.106, 2.044], [1.09, 3.167, 0.958], [9.634, 1.826, 10.752]], "O": [[4.821, 8.537, 2.488], [4.233, 1.175, 6.53], [8.183, 3.85, 3.472], [9.098, 9.528, 5.832], [2.265, 1.486, 0.326], [2.214, 10.115, 10.283], [7.621, 5.805, 5.951], [10.859, 0.435, 0.603], [6.762, 4.849, 1.262], [6.42, 0.638, 3.536], [7.021, 10.474, 1.378], [4.245, 10.133, 4.602], [9.576, 5.743, 1.785], [6.689, 4.196, 8.665], [0.206, 7.491, 6.426], [9.816, 8.613, 8.723], [5.051, 3.635, 10.746], [7.956, 0.047, 8.221], [5.047, 6.044, 9.701], [0.12, 7.21, 0.482], [6.618, 9.654, 9.705], [1.867, 8.858, 4.902], [7.409, 0.857, 10.714], [3.255, 3.252, 1.727], [4.295, 8.681, 9.206], [8.057, 7.602, 2.418], [1.139, 1.595, 2.583], [2.018, 7.419, 2.55], [5.337, 3.954, 3.151], [7.113, 7.125, 8.418], [0.192, 10.573, 4.066], [2.466, 6.25, 7.27], [1.844, 8.552, 8.259], [1.962, 5.658, 4.792], [8.507, 3.593, 10.896], [9.068, 8.207, 0.05], [3.988, 4.1, 5.403], [1.781, 4.771, 11.05], [6.093, 2.471, 5.129], [3.877, 5.918, 1.289], [5.069, 1.035, 1.135], [10.162, 9.687, 2.062], [10.522, 0.24, 9.344], [2.724, 10.364, 2.45], [6.27, 7.824, 0.373], [0.262, 2.553, 10.375], [7.53, 2.055, 1.751], [9.099, 2.383, 8.872], [8.645, 2.407, 5.51], [9.506, 4.562, 7.401], [2.553, 7.559, 10.673], [9.308, 0.98, 3.331], [0.166, 10.32, 6.762], [5.229, 6.204, 6.862], [2.401, 1.284, 8.675], [3.981, 1.753, 3.925], [7.144, 9.359, 3.875], [0.409, 6.524, 8.927], [9.124, 5.779, 9.854], [3.998, 7.296, 4.639], [4.211, 3.674, 8.348], [6.747, 8.262, 6.181], [1.017, 5.013, 2.161], [10.196, 2.986, 1.386], [5.449, 0.791, 9.053], [10.749, 7.664, 3.686], [6.719, 10.807, 5.962], [10.539, 4.904, 4.551]], "Si": [[6.864, 11.2, 9.375], [5.23, 4.487, 9.365], [4.777, 3.133, 4.404], [6.732, 6.805, 6.842], [2.725, 8.767, 9.598], [7.503, 9.455, 5.434], [1.197, 7.175, 7.674], [6.665, 0.84, 1.051]], "Ta": [[3.643, 5.947, 5.827], [5.906, 7.846, 9.759], [3.147, 8.795, 3.467], [6.61, 8.798, 2.096], [10.182, 7.266, 9.982], [10.863, 0.326, 2.549], [0.052, 9.152, 5.332], [7.77, 1.981, 3.886], [8.547, 4.136, 8.954], [2.012, 6.351, 0.78], [0.571, 5.992, 3.711], [8.543, 4.248, 1.56], [9.799, 7.894, 1.787], [4.819, 4.339, 1.335], [5.249, 0.368, 5.052], [4.086, 1.785, 8.242]]}}, "run_times": ["melt and quench on the learned potential PET-MAD-S 1.6 (with VASP's single points, to correct its pressure), 6 runs (98 to 101 atoms): 5,928 to 7,051 s each on 4 vCPUs (AMD EPYC).", "r²SCAN+rVV10 relaxation in VASP, 6 runs (98 to 101 atoms): 376 to 1,154 s each on 16 vCPUs (AMD EPYC, Intel Xeon).", "r²SCAN response to a field in VASP, 4 runs (98 to 101 atoms): 1,609 to 3,126 s each on 16 vCPUs (AMD EPYC, Intel Xeon).", "r²SCAN response to a field in VASP (again, by damped steps, as the Born charges had missed their sum rule) (101 atoms): 1,996 s on 16 vCPUs (Intel Xeon).", "r²SCAN+rVV10 force constants in VASP, 4 runs (98 to 101 atoms): 703 to 1,153 s each on 16 vCPUs (AMD EPYC, Intel Xeon).", "r²SCAN+rVV10 elastic constants in VASP, 6 runs (98 to 101 atoms): 938 to 1,297 s each on 16 vCPUs (AMD EPYC, Intel Xeon).", "HSE06 levels in VASP, 4 runs (98 to 101 atoms): 173 to 264 s each on 16 vCPUs (AMD EPYC).", "r²SCAN optical spectrum in VASP, 4 runs (98 to 101 atoms): 646 to 1,151 s each on 16 vCPUs (AMD EPYC, Intel Xeon)."]}